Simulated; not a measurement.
{"formula": "Pd7SbP2", "space_group": "I4/mmm", "property": "Bader charges", "method": {"name": "r²SCAN, with Bader's analysis of the density", "program": "our DFT code", "known_error": "In our tests on over 100 crystals, our DFT code's and VASP's mean charges of an element differed by 0.01 e in the median, and by about 0.3 e at most, in perchlorates, where our DFT code's match a calculation with all the electrons."}, "notes": ["Sites are numbered by element in the order of the structure's list, and are given only where an element's atoms differ by 0.05 e or more.", "A Bader charge is not an oxidation state: in a salt it's usually smaller, and in an alloy it also counts how the atoms share the space.", "Our own script averages the atoms' charges, and gives any maximum of the density on a bond between two like atoms of a non-metal or metalloid to those atoms.", "Electrons between the atoms, as in an electride, count as an atom's unless the density has a maximum there.", "The values leave out spin–orbit coupling."], "values": {"mean_charges_e": {"Pd": -0.08, "Sb": 0.51, "P": 0.01}, "charges_of_unlike_sites_e": {"Pd1": -0.24, "Pd2": 0.05, "Pd3": -0.1}, "mean_basin_volumes_Å3": {"Pd": 16.1, "Sb": 18.2, "P": 12.9}}, "structure": {"cell": {"a": 4.006, "c": 19.51}, "sites": [["Pd", "2a", 0, 0, 0], ["Pd", "4d", 0, 0.5, 0.25], ["Pd", "8g", 0, 0.5, 0.1071], ["Sb", "2b", 0, 0, 0.5], ["P", "4e", 0, 0, 0.1739]], "relaxed_in": "r²SCAN", "starting_structure": "a calculated one from the Alexandria database"}, "ground_state": {"method": "r²SCAN", "program": "our DFT code", "energy_above_hull_meV_per_atom": 20, "magnetic_order": "none"}, "run_times": {"this_property": ["Our DFT code, r²SCAN single point with Bader charges (10 atoms, 576 k-points): 22 s on 4 vCPUs (AMD EPYC)."]}}